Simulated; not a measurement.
{"formula": "Rb4SnGeTe6", "space_group": "P1", "property": "Bader charges", "method": {"name": "r²SCAN+rVV10, with Bader's analysis of the density", "program": "our DFT code", "known_error": "In our tests on over 100 crystals, our DFT code's and VASP's mean charges of an element differed by 0.01 e in the median, and by about 0.3 e at most, in perchlorates, where our DFT code's match a calculation with all the electrons."}, "notes": ["Sites are numbered by element in the order of the structure's list, and are given only where an element's atoms differ by 0.05 e or more.", "A Bader charge is not an oxidation state: in a salt it's usually smaller, and in an alloy it also counts how the atoms share the space.", "Our own script averages the atoms' charges, and gives any maximum of the density on a bond between two like atoms of a non-metal or metalloid to those atoms.", "The values leave out spin–orbit coupling.", "The remaining notes are on the crystal's structure and ground state.", "The gap in r²SCAN+rVV10 is typically 20 to 30% too narrow, by our tests.", "With spin–orbit coupling a gap in r²SCAN+rVV10 is usually too narrow, so it needn't be nearer the real one than the gap without."], "structure": {"cell": {"a": 7.458, "b": 8.045, "c": 9.568, "alpha": 73.71, "beta": 73.72, "gamma": 67.34}, "sites": [["Rb", "1a", 0, 0, 0], ["Rb", "1a", 0.2456, 0.3297, 0.2133], ["Rb", "1a", 0.5158, 0.279, 0.573], ["Rb", "1a", 0.7738, 0.598, 0.7851], ["Sn", "1a", 0.5242, 0.7435, 0.2068], ["Ge", "1a", 0.2367, 0.8617, 0.5807], ["Te", "1a", 0.0349, 0.1913, 0.6048], ["Te", "1a", 0.1424, 0.7588, 0.3722], ["Te", "1a", 0.252, 0.6107, 0.8131], ["Te", "1a", 0.5141, 0.0095, 0.9606], ["Te", "1a", 0.5991, 0.8526, 0.437], ["Te", "1a", 0.7361, 0.3929, 0.1811]], "relaxed_in": "r²SCAN+rVV10", "starting_structure": "a calculated one from the Open Quantum Materials Database"}, "values": {"mean_charges_e": {"Rb": 0.8, "Sn": 0.79, "Ge": 0.47, "Te": -0.74}, "charges_of_unlike_sites_e": {"Te1": -0.78, "Te2": -0.6, "Te3": -0.77, "Te4": -0.85, "Te5": -0.58, "Te6": -0.87}, "mean_basin_volumes_Å3": {"Rb": 30.8, "Sn": 26.3, "Ge": 20.7, "Te": 54.6}}, "ground_state": {"method": "r²SCAN+rVV10", "program": "our DFT code", "energy_above_hull_meV_per_atom": 21, "magnetic_order": "none"}, "run_times": {"this_property": ["Our DFT code, r²SCAN+rVV10 single point with Bader charges (12 atoms, 90 k-points): 53 s on 16 vCPUs (Intel Xeon)."]}}